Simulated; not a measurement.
{"formula": "IrSbTe", "space_group": "P2_13", "property": "lattice thermal conductivity", "of": {"temperature_K": 300}, "method": {"name": "the phonons' Boltzmann equation with three-phonon, four-phonon and isotope scattering, and wave-like tunnelling between branches, on forces from r²SCAN", "program": "The DFT code, phono3py 4.13 and FourPhonon 1.3, with our own scripts for the force constants", "known_error": "In our test of r²SCAN near 300 K on 44 crystals that are bonded in three dimensions, it lay typically 13% above single crystals' measured values and 50% above polycrystals', and one in ten was off by a factor of 2."}, "notes": ["The crystal is taken as perfectly ordered, and any mixing of its elements on one kind of site, as in a solid solution, would usually lower the conductivity, and greatly if their masses differ widely.", "The conductivity is a mean over directions, for the perfect lattice as it is at 0 K, whether or not that survives to this temperature.", "The force constants were fitted to the forces in 90 randomly displaced supercells, with Born charges found by perturbation theory with r²SCAN.", "The strongest bonds set the cubic forces' share, which says little of a loosely held atom.", "The carriers' medians are weighted by the heat that each mode carries, and that of the free path needn't be the product of the other two. These medians follow whichever modes still carry the heat, so more scattering can raise them.", "Branches are counted from the lowest at each wavevector.", "The phonons' mesh has 729 wavevectors, and a listed mode's share of the heat is that of all its equivalent wavevectors together. The modes nearest Γ also stand for the longer waves that the mesh misses, so their shares, and those of the lowest frequencies, depend on the mesh.", "The grains' walls are taken to scatter every phonon.", "Wavevectors q are in the reciprocal axes of the conventional cell.", "The values leave out spin–orbit coupling."], "caution": "The crystal's structure or ground state is in some doubt; see the notes after the results.", "structure": {"cell": {"a": 6.448}, "sites": [["Ir", "4a", 0.0021, 0.0021, 0.0021], ["Sb", "4a", 0.6268, 0.6268, 0.6268], ["Te", "4a", 0.3749, 0.3749, 0.3749]], "relaxed_in": "r²SCAN", "starting_structure": "a calculated one from the Materials Project"}, "values": {"conductivity_W_per_m_K": 18, "isotopically_pure_conductivity_W_per_m_K": 18, "conductivity_in_100_nm_grains_W_per_m_K": 9.1, "frequency_below_which_heat_is_carried_in_100_nm_grains_cm-1": {"50%": 84, "90%": 135}, "percent_of_heat_by_the_lowest_three_branches_in_100_nm_grains": 51, "lattice_thermal_diffusivity_mm2_per_s": 10, "isochoric_heat_capacity_MJ_per_m3_K": 1.77, "heat_carriers": {"median_free_path_nm": 75, "median_speed_km_per_s": 2.4, "median_lifetime_ps": 34, "percent_of_heat_capacity_that_carries_half_the_heat": 2.7}, "frequency_below_which_heat_is_carried_cm-1": {"50%": 65, "90%": 129}, "percent_of_heat_by_frequency_cm-1": {"0 to 20": 3, "20 to 40": 22, "40 to 60": 16, "60 to 80": 21, "80 to 100": 12, "100 to 120": 10, "120 to 140": 11, "over 140": 4}, "percent_of_heat_by_branch": {"1": 24, "2": 22, "3": 21, "4": 5, "5": 4, "6": 2, "7 to 36": 22}, "modes_that_carry_the_most_heat": [{"branch": 3, "at": "q = (1/9, 1/9, 0)", "equivalent_wavevectors": 12, "frequency_cm-1": 38, "speed_km_per_s": 4.5, "lifetime_ps": 94, "percent_of_heat": 4.4}, {"branch": 3, "at": "q = (1/9, 0, 0)", "equivalent_wavevectors": 6, "frequency_cm-1": 29, "speed_km_per_s": 4.9, "lifetime_ps": 130, "percent_of_heat": 4.3}, {"branch": 2, "at": "q = (1/9, 1/9, 0)", "equivalent_wavevectors": 12, "frequency_cm-1": 25, "speed_km_per_s": 3.0, "lifetime_ps": 120, "percent_of_heat": 2.5}, {"branch": 1, "at": "q = (1/9, 1/9, 0)", "equivalent_wavevectors": 12, "frequency_cm-1": 21, "speed_km_per_s": 2.6, "lifetime_ps": 140, "percent_of_heat": 2.2}, {"branch": 3, "at": "q = (1/9, 1/9, 1/9)", "equivalent_wavevectors": 8, "frequency_cm-1": 46, "speed_km_per_s": 4.4, "lifetime_ps": 73, "percent_of_heat": 1.9}, {"branch": 3, "at": "q = (2/9, 1/9, 1/9)", "equivalent_wavevectors": 24, "frequency_cm-1": 64, "speed_km_per_s": 4.1, "lifetime_ps": 33, "percent_of_heat": 1.9}, {"branch": 1, "at": "q = (1/9, 0, 0)", "equivalent_wavevectors": 6, "frequency_cm-1": 15, "speed_km_per_s": 2.6, "lifetime_ps": 200, "percent_of_heat": 1.8}, {"branch": 2, "at": "q = (1/9, 0, 0)", "equivalent_wavevectors": 6, "frequency_cm-1": 15, "speed_km_per_s": 2.6, "lifetime_ps": 190, "percent_of_heat": 1.7}], "heat_capacity_weighted_anharmonic_linewidth_percent_of_frequency": 0.17, "cubic_forces_at_classical_thermal_displacements_percent_of_harmonic": 12, "four_phonon_percent_of_heat_carrying_phonons_scattering": 4, "tunnelling_percent_of_conductivity": 0}, "ground_state": {"method": "r²SCAN", "program": "dft", "energy_above_hull_meV_per_atom": 0, "magnetic_order": "none"}, "notes_on_the_results": {"notes": ["The conductivity would be 5% higher without four-phonon scattering, and unchanged in the relaxation-time approximation.", "Our own correction for the longest sound waves, which phono3py's mesh samples poorly, gives 8% of the conductivity.", "By the fitted force constants, the lowest optical mode at Γ is 94 cm⁻¹, with 42% of its kinetic energy on Ir, 30% on Te and 29% on Sb; and the lowest mode of the waves that double the cell, at X, is 63 cm⁻¹, moving the atoms mostly across the wavevector, with 42% of its kinetic energy on Ir, 30% on Sb and 29% on Te.", "A separate calculation of its harmonic spectrum, by frozen waves, found no imaginary mode at its own wavevectors.", "The remaining notes are on the crystal's structure and ground state.", "Without spin–orbit coupling, a narrow gap in r²SCAN of a compound of Sb, Te, Hg or Tl can be too wide as well as too narrow."]}, "run_times": {"this_property": ["Drawing of randomly displaced supercells: 1 s on 4 vCPUs (Intel Xeon).", "r²SCAN single point, 70 runs: from 11 s (48 atoms, 6 k-points) to 42 s (60 atoms, 12 k-points) on 16 vCPUs (AMD EPYC), summing to 26 min.", "r²SCAN single point, 24 runs: from 27 s (36 atoms, 2×2×2 k-mesh) to 38 s (36 atoms, 9 k-points) on 4 vCPUs (AMD EPYC), summing to 13 min.", "r²SCAN DFPT permittivity and Born charges with their ground state (12 atoms, 5×5×5 k-mesh, further k-points of its own for the field's response): 26 s on 16 vCPUs (AMD EPYC).", "phono3py and FourPhonon, phonon Boltzmann transport with three-phonon scattering and randomly sampled four-phonon processes, after a fit of force constants to given forces (12 atoms, 729 three-phonon q-points): 4.2 min on 16 vCPUs (Intel Xeon).", "Together these used 9.1 vCPU-hours."]}}